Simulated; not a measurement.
{"material": "Ba(110) on CeO₂(110) (fluorite structure)", "family": "metal films on ceramics with which they would react", "design": {"metal": "Ba(110)", "substrate": "CeO2(110)"}, "method": "The DFT code. r²SCAN+rVV10 with PAW at 450 eV, with spin where the film is Fe, Co, Ni or Cr. A film of four planes (six for Ga, Sb and Bi) is strained to share a cell with the ceramic's slab, usually of up to 140 atoms. PET-MAD picks the best of 16 placings, and DFT relaxes the ceramic's upper half and the film's two nearest planes, with the rest of the film rigid. Barriers use the bulk's HSE06 band edges. Each material's crystal, surface energy and band edges were calculated once beforehand, and aren't among a design's timed runs.", "check_against_measurements": {"summary": "This method failed its check. On 45 pairs that would react, changes in the work of adhesion were 1.3 J/m² from those of liquid drops, mostly read at second hand, where 0.45 was allowed and predicting none gives 0.94. Under half of the large changes had the right sign. The drops' works were divided by 0.78, for temperature. A real drop lies on the products of its reaction, while this film lies on the unreacted crystal. The angle was not scored, and the height and any barrier are unchecked.", "properties": {}}, "no_result": "A structure did not settle.", "run_times": ["search of a film's placings with PET-MAD (118 atoms): 261 s on 16 vCPUs (Intel Xeon).", "r²SCAN+rVV10 relaxation of a slab, 9 runs (90 to 118 atoms): 623 to 5,421 s each on 16 vCPUs (AMD EPYC, Intel Xeon).", "r²SCAN+rVV10 relaxation of a slab, 2 runs (28 atoms): 26 to 409 s each on 16 vCPUs (Intel Xeon)."]}